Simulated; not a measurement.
{"formula": "MnRh2Zn", "space_group": "P4/mmm", "property": "Bader charges", "method": {"name": "r²SCAN, with Bader's analysis of the density", "program": "our DFT code", "known_error": "In our tests on over 100 crystals, our DFT code's and VASP's mean charges of an element differed by 0.01 e in the median, and by about 0.3 e at most, in perchlorates, where our DFT code's match a calculation with all the electrons."}, "notes": ["A Bader charge is not an oxidation state: in a salt it's usually smaller, and in an alloy it also counts how the atoms share the space.", "Our own script averages the atoms' charges, and gives any maximum of the density on a bond between two like atoms of a non-metal or metalloid to those atoms.", "Electrons between the atoms, as in an electride, count as an atom's unless the density has a maximum there.", "The remaining notes are on the crystal's structure and ground state.", "r²SCAN can give a metal moments that are too large, or that the real one lacks, and can choose the wrong order."], "values": {"mean_charges_e": {"Mn": 0.85, "Rh": -0.64, "Zn": 0.42}, "mean_basin_volumes_Å3": {"Mn": 10.1, "Rh": 16.7, "Zn": 10.6}}, "structure": {"cell": {"a": 3.008, "c": 5.988}, "sites": [["Mn", "1a", 0, 0, 0], ["Rh", "2h", 0.5, 0.5, 0.2521], ["Zn", "1b", 0, 0, 0.5]], "relaxed_in": "r²SCAN", "starting_structure": "a calculated one from the Open Quantum Materials Database"}, "ground_state": {"method": "r²SCAN", "program": "our DFT code", "energy_above_hull_meV_per_atom": 6, "magnetic_order": "antiferromagnetic"}, "notes_on_the_results": {"notes": ["The remaining notes are on the crystal's structure and ground state.", "The crystal lies 6 meV per atom above another structure of this formula, one from the Materials Project in space group Fm-3m."]}, "run_times": {"this_property": ["Our DFT code, r²SCAN single point with Bader charges (16 atoms, 384 k-points, spin-polarised): 55 s on 16 vCPUs (Intel Xeon)."]}}